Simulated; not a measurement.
{"formula": "Rb3K2TlCl6", "space_group": "C2/m", "property": "electric field gradients and quadrupole couplings", "method": {"name": "r²SCAN+rVV10", "program": "dft", "known_error": "In our tests on 74 crystals, 83 quadrupole couplings of various elements lay typically 10% from the measured ones, and within 25% four times in five, though small ones can be far off."}, "notes": ["The gradients are for atoms at rest. Vzz is the tensor's principal value of largest size. A coupling is the size of eQVzz/h, for the isotope's tabulated quadrupole moment Q (Stone, IAEA, INDC(NDS)-0833, 2021). A site's number counts its element's sites in the structure's order.", "Spin–orbit coupling is left out, which can move the gradients at and beside Tl. In our tests it moved some heavy elements' by next to nothing, and Bi's in Bi₂Se₃ by over half.", "We haven't compared a gradient at Tl with measurement, so the known error doesn't cover it.", "The remaining notes are on the crystal's structure and ground state.", "Without spin–orbit coupling, the gap in r²SCAN+rVV10 of a halide of Tl or Pb is typically about 10% too narrow.", "With spin–orbit coupling a gap in r²SCAN+rVV10 is usually too narrow, so it needn't be nearer the real one than the gap without."], "values": {"sites": {"Rb1": {"Vzz_1e21_V_per_m2": -1.04, "asymmetry": 0.5, "isotope": "87Rb", "quadrupole_coupling_size_MHz": 3.36, "highest_NQR_line_MHz": 1.75}, "Rb2": {"Vzz_1e21_V_per_m2": -0.86, "asymmetry": 0.44, "isotope": "87Rb", "quadrupole_coupling_size_MHz": 2.78, "highest_NQR_line_MHz": 1.44}, "K": {"Vzz_1e21_V_per_m2": 0.34, "asymmetry": 0.02, "isotope": "39K", "quadrupole_coupling_size_MHz": 0.502, "highest_NQR_line_MHz": 0.251}, "Tl": {"Vzz_1e21_V_per_m2": 1.63, "asymmetry": 0.7}, "Cl1": {"Vzz_1e21_V_per_m2": 1.0, "asymmetry": 0.08, "Vzz_axis": "along its bonds to Rb and Tl", "isotope": "35Cl", "quadrupole_coupling_size_MHz": 1.98, "highest_NQR_line_MHz": 0.989}, "Cl2": {"Vzz_1e21_V_per_m2": -0.088, "asymmetry": 0.05, "Vzz_axis": "at 15° to its shortest bond (to K)", "isotope": "35Cl", "quadrupole_coupling_size_MHz": 0.175, "highest_NQR_line_MHz": 0.087}, "Cl3": {"Vzz_1e21_V_per_m2": -0.9, "asymmetry": 0.2, "Vzz_axis": "along its bonds to K and Rb", "isotope": "35Cl", "quadrupole_coupling_size_MHz": 1.77, "highest_NQR_line_MHz": 0.891}}}, "structure": {"cell": {"a": 19.737, "b": 4.531, "c": 9.079, "beta": 103.04}, "sites": [["Rb", "2a", 0, 0, 0], ["Rb", "4i", 0.3352, 0, 0.6655], ["K", "4i", 0.3324, 0, 0.1649], ["Tl", "2c", 0, 0, 0.5], ["Cl", "4i", 0.1664, 0, 0.594], ["Cl", "4i", 0.1693, 0, 0.0773], ["Cl", "4i", 0.4955, 0, 0.2505]], "relaxed_in": "r²SCAN+rVV10", "starting_structure": "a calculated one from the Alexandria database"}, "ground_state": {"method": "r²SCAN+rVV10", "program": "dft", "energy_above_hull_meV_per_atom": 11, "magnetic_order": "none"}, "notes_on_the_results": {"notes": ["By Löwdin's projections, Cl1's p orbital along the axis of Vzz holds 1.88 electrons, and the two across it 1.93 each on average; Cl2's p orbital along the axis of Vzz holds 1.94 electrons, and the two across it 1.94 each on average; Cl3's p orbital along the axis of Vzz holds 1.93 electrons, and the two across it 1.88 each on average. These counts move charge from anions to cations, so they compare only between sites with like neighbours, and to about 0.03 electron. In our tests an imbalance of under 0.2 electron followed the gradient poorly."]}, "run_times": {"this_property": ["r²SCAN+rVV10 single point with electric field gradients (12 atoms, 108 k-points): 17 s on 16 vCPUs (Intel Xeon).", "r²SCAN+rVV10 single point (12 atoms, 108 k-points): 15 s on 16 vCPUs (Intel Xeon).", "Together these used 8.5 vCPU-minutes."]}}